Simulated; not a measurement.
{"formula": "Cs2SbF5", "space_group": "Cmcm", "property": "Bader charges", "method": {"name": "r²SCAN, with Bader's analysis of the density", "program": "our DFT code", "known_error": "In our tests on over 100 crystals, our DFT code's and VASP's mean charges of an element differed by 0.01 e in the median, and by about 0.3 e at most, in perchlorates, where our DFT code's match a calculation with all the electrons."}, "notes": ["A Bader charge is not an oxidation state: in a salt it's usually smaller, and in an alloy it also counts how the atoms share the space.", "Our own script averages the atoms' charges, and gives any maximum of the density on a bond between two like atoms of a non-metal or metalloid to those atoms.", "The values leave out spin–orbit coupling.", "The remaining notes are on the crystal's structure and ground state.", "The gap of a halide in r²SCAN is typically 25 to 35% too narrow, by our tests."], "structure": {"cell": {"a": 6.643, "b": 14.334, "c": 7.165}, "sites": [["Cs", "4c", 0, 0.0587, 0.25], ["Cs", "4c", 0, 0.7402, 0.25], ["Sb", "4c", 0, 0.411, 0.25], ["F", "4c", 0, 0.2737, 0.25], ["F", "16h", 0.223, 0.3847, 0.0509]], "relaxed_in": "r²SCAN", "starting_structure": "a calculated one from the Materials Project"}, "values": {"mean_charges_e": {"Cs": 0.93, "Sb": 2.17, "F": -0.8}, "mean_basin_volumes_Å3": {"Cs": 34.5, "Sb": 20.2, "F": 16.3}}, "ground_state": {"method": "r²SCAN", "program": "our DFT code", "energy_above_hull_meV_per_atom": 0, "magnetic_order": "none"}, "run_times": {"this_property": ["Our DFT code, r²SCAN single point with Bader charges (16 atoms, 144 k-points): 65 s on 4 vCPUs (Intel Xeon)."]}}